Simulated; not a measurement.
{"formula": "Li2EuGeS4", "space_group": "I-42m", "property": "relaxed structure and ground state", "method": {"name": "rev-vdW-DF2", "program": "VASP 6.6.1", "in_general": "The crystal is relaxed with density functional theory in VASP, a plane-wave PAW code, using rev-vdW-DF2, a nonlocal van der Waals functional, with spin. DFT starts from a learned potential's guess (PET-MAD or PET-OMat) where that lies near the starting structure, and from the starting structure too where the guess goes far. A few collinear magnetic orders are tried wherever a moment survives, and the relaxation keeps the starting symmetry unless such an order lowers it. All this is at 0 K, for perfectly ordered crystals, without zero-point energy, spin–orbit coupling or a Hubbard U. VASP gives the energies, forces and stresses, and our own optimiser moves the atoms and the cell, with the stress corrected for the finite cutoff.", "caveats": ["The ground state's runs didn't search the filling of the open d or f shell, so a state of lower energy, perhaps with a gap, may have been missed."]}, "caution": "Some of these results are doubtful; see the notes after them.", "values": {"volume_Å3_per_atom": 20.19, "density_g_per_cm3": 3.77, "formation_energy_eV_per_atom": -1.309, "band_gap_eV": 0.0, "magnetic_order": "ferromagnetic", "net_spin_moment_μB_per_formula_unit": 6.99, "largest_atomic_spin_moment_μB": 6.79}, "structure": {"cell": {"a": 6.524, "c": 7.589}, "sites": [["Li", "4d", 0, 0.5, 0.25], ["Eu", "2a", 0, 0, 0], ["Ge", "2b", 0, 0, 0.5], ["S", "8i", 0.2001, 0.2001, 0.3328]], "relaxed_in": "rev-vdW-DF2", "starting_structure": "a measured one from the Crystallography Open Database", "before_relaxation": {"space_group": "I-42m", "cell": {"a": 6.545, "c": 7.696}, "sites": [["Li", "4d", 0, 0.5, 0.25], ["Eu", "2a", 0, 0, 0], ["Ge", "2b", 0, 0, 0.5], ["S", "8i", 0.1964, 0.1964, 0.3364]]}}, "measured": ["Measured at an unlisted temperature: a = 6.545 Å and c = 7.696 Å (Aitken et al., Chemistry of Materials, 2001; COD 4000111). The relaxed volume is 2.0% smaller. In the measured cell, the relaxed fractional coordinates put every atom within 0.05 Å of its measured place."], "notes_on_the_results": {"notes": ["Relaxed Li₂EuGeS₄: space group I-42m, 8 atoms in the primitive cell, 20.19 Å³ per atom, 3.77 g/cm³", "Neighbours: Li has 4 S at 2.43 Å [LiS₄, with angles of 94 and 150°]. Eu has 8 S (4 at 3.04 and 4 at 3.13 Å) [EuS₈ triangular dodecahedron]. Ge has 4 S at 2.24 Å [GeS₄ tetrahedron]. S has 1 Ge at 2.24 Å, 2 Li at 2.43 Å and 2 Eu at 3.04 and 3.13 Å. The shortest Li–Eu distance is 3.77 Å, Li–Ge 3.77 Å, Li–Li 3.79 Å and Eu–Ge 3.79 Å.", "Formation energy: −1.309 eV per atom, from bcc Li (space group Im-3m), bcc Eu (space group Im-3m, antiferromagnetic in rev-vdW-DF2), Ge (space group Fd-3m) and orthorhombic S₈ (space group Fddd).", "Magnetism: undecided, since the lowest states are too close to rank with confidence. One has opposed spins and no net moment, and the results here are for another, which is ferromagnetic, with a net moment of 6.99 μB per formula unit (μ₀M = 0.505 T). The pairs that S bridges at over 140° are Eu–S–Eu at 5.97 Å (151°). The moments within atomic spheres, whose radii are about 0.4 of each atom's shortest bond and so grow with it, are Eu 6.79 μB.", "No state is clearly lower than this one, of those found from four collinear starts. On the structure relaxed from parallel spins, rougher runs with fewer k-points give the states these energies in meV per Eu, by the share of Eu–Eu pairs that are opposed: half at 5.97 Å and half at 6.52 Å, −1.2; half at 5.97 Å and all at 6.52 Å, −0.7; all at 5.97 Å and none at 6.52 Å, 0.0; parallel, 0. With the full k-points, and relaxed only where that promised a gain, the best other state lies 1.4 meV per Eu lower. That is within these runs' error, and here parallel spins are shown.", "Band gap (rev-vdW-DF2): none, as the valence and conduction bands overlap, by at least 0.03 eV. The density of states at the Fermi level, averaged over about 0.1 eV, is 0.09 per eV per atom. Its spin polarisation is 77%, in favour of the majority spin. It isn't a half-metal: the majority spin has a gap of 0.11 eV, but the Fermi level lies 0.05 eV above it. But rev-vdW-DF2 puts europium's filled 4f states too high, which often closes a gap, and makes what is said of the two spins unreliable. The electrons here nearly fill whole bands, so the real crystal may well be a semiconductor."], "on_the_method": {"caveats": ["The density of states at the Fermi level, averaged over about 0.1 eV, is 0.09 per eV per atom. Its spin polarisation is 77%, in favour of the majority spin. It isn't a half-metal: the majority spin has a gap of 0.11 eV, but the Fermi level lies 0.05 eV above it. But rev-vdW-DF2 puts europium's filled 4f states too high, which often closes a gap, and makes what is said of the two spins unreliable."]}}, "run_times": {"this_calculation": ["The learned potential PET-OMat, first guess at the structure, which DFT may not use (8 atoms): 9 s on 4 vCPUs (Intel Xeon).", "VASP, rev-vdW-DF2 single point, 6 runs (8 atoms, spin-polarised): from 41 s (3×3×3 k-mesh, light settings) to 1.9 min (360 k-points) on 16 vCPUs, summing to 8.1 min.", "VASP, rev-vdW-DF2 single point, 4 runs (16 atoms, spin-polarised): from 86 s (96 k-points, light settings) to 3.6 min (180 k-points) on 32 vCPUs, summing to 11 min.", "The learned potential PET-OMat, finite-difference Hessian to precondition DFT's relaxation (8 atoms): 9 s on 4 vCPUs (Intel Xeon).", "VASP, rev-vdW-DF2 relaxation (8 atoms, 75 k-points, spin-polarised, 3 steps): 2.6 min on 16 vCPUs (AMD EPYC).", "VASP, rev-vdW-DF2 single point with band energies (8 atoms, 360 k-points, bands at 358 k-points, spin-polarised): 7.9 min on 16 vCPUs (AMD EPYC).", "Together these used 11 vCPU-hours."]}}